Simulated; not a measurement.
{"material": "amorphous La₀.₇Ta₀.₃O₁.₈ on GaN", "family": "amorphous insulators on GaN and silicon carbide", "design": {"channel": "GaN", "host": "La", "guest": "Ta", "share": 0.3, "nitrogen": 0}, "what": "one periodic stack of amorphous La₀.₇Ta₀.₃O₁.₈ and GaN(0001), with two interfaces", "formula": "Ga120La25Ta11H18N120O74", "method": "Quenched from the melt with the learned potential PET-MAD, and partly relaxed in r²SCAN with the channel's inner planes held. The barriers use this stack's line-up, HSE06 edges for the channel, and dielectric-dependent PBE0 edges for the vibrating glass. The channel is two mirrored halves, whose backs are capped with hydrogen and face each other across a gap.", "check_against_measurements": {"summary": "Barriers for holes were compared with 18 photoemission values from three groups, mostly of simple oxides on GaN. A change of insulator within one group's values was 0.63 eV off, against 1.03 eV for predicting no change, but among the metal oxides alone it was hardly better than predicting no change. Barriers for electrons failed the same check (1.6 eV off, no better than no change), and oxynitrides, the interface's own dipole and the other properties are unchecked.", "properties": {"barrier for holes": {"bar": "missed, with an error in a change of 0.63 eV, where 0.5 was allowed and predicting no change gives 1.03", "least_change_taken_as_resolved": "0.65 eV"}}, "failed": {"barrier for electrons": "an error in a change of 1.63 eV, against a bar of 0.50 and 1.60 for predicting no change"}}, "known_limit": "Against 12 measured cases on GaN and SiC, ten of this method's conduction edges were within about 0.8 eV, as often high as low. MgO's was about 3 eV too low, and that of an oxide of Al and Ti 1.5 eV too high. So a change in the barrier for electrons between insulators was no better than predicting none.", "caveats": ["By our own rule, a cell is partly crystallised if its cations' strongest Bragg peak is over half a perfect crystal's. Glassy ones have 0.15 to 0.4 of it, and some lie between.", "The hybrid's gaps of these glasses can miss those of real films by about 2 eV either way. Silica's is 9.9 eV against a measured 8.9 (Afanas'ev and Stesmans, 2000), and MgO's barriers on GaN are 2.3 eV for holes and 0.1 for electrons, against a measured 1.2 and 2.8 (Supardan and colleagues, 2019)."], "against_photoemission": "This very pair wasn't compared. In the check's La₂O₃ on GaN, the barrier for holes is 0.97 eV below one group's measured value. This design may miss by another amount.", "quench_ps": 13.8, "partly_crystallised": false, "strongest_bragg_peak_of_the_cations": 0.342, "barriers_ev": {"electrons": 2.43, "holes": 0.086}, "r2scan_gap_at_one_k_point_ev": 1.766, "largest_force_left_ev_angstrom": 0.558, "structure_from_learned_potential": {"lattice_angstrom": [[9.567, 5.524, 0.0], [-9.567, 5.524, 0.0], [0.0, 0.0, 48.153]], "sites_fractional": [["Ga", 0.9939, 0.496, 0.5864], ["Ga", 0.1663, 0.8307, 0.5757], ["Ga", 0.0015, 0.0019, 0.5809], ["Ga", 0.1682, 0.333, 0.5811], ["Ga", 0.328, 0.66, 0.5837], ["Ga", 0.3302, 0.1634, 0.5825], ["Ga", 0.4996, 0.5056, 0.5796], ["Ga", 0.6651, 0.8343, 0.5801], ["Ga", 0.4928, 0.9895, 0.5866], ["Ga", 0.6632, 0.3267, 0.5761], ["Ga", 0.8301, 0.6621, 0.5827], ["Ga", 0.8393, 0.1649, 0.588], ["N", 0.1599, 0.6607, 0.5699], ["N", 0.3333, 0.9994, 0.5695], ["N", 0.1669, 0.164, 0.5684], ["N", 0.332, 0.5, 0.5674], ["N", 0.4952, 0.8285, 0.5697], ["N", 0.4982, 0.3324, 0.5692], ["N", 0.67, 0.6685, 0.5685], ["N", 0.8339, 0.0012, 0.5692], ["N", 0.6648, 0.1588, 0.5722], ["N", 0.83, 0.4972, 0.5699], ["N", 0.9971, 0.829, 0.5693], ["N", 0.9984, 0.3336, 0.5709], ["Ga", 0.1659, 0.6635, 0.5285], ["Ga", 0.3355, 0.0016, 0.5282], ["Ga", 0.1668, 0.1668, 0.5281], ["Ga", 0.3326, 0.5003, 0.5278], ["Ga", 0.4985, 0.8323, 0.5291], ["Ga", 0.4986, 0.3333, 0.5278], ["Ga", 0.6674, 0.6673, 0.528], ["Ga", 0.8335, 0.0013, 0.5287], ["Ga", 0.6671, 0.1628, 0.5294], ["Ga", 0.8351, 0.5012, 0.5283], ["Ga", 0.9985, 0.833, 0.5278], ["Ga", 0.999, 0.333, 0.5299], ["N", 0.0, 0.5, 0.5155], ["N", 0.1667, 0.8333, 0.5155], ["N", 0.0, 0.0, 0.5155], ["N", 0.1667, 0.3333, 0.5155], ["N", 0.3333, 0.6667, 0.5155], ["N", 0.3333, 0.1667, 0.5155], ["N", 0.5, 0.5, 0.5155], ["N", 0.6667, 0.8333, 0.5155], ["N", 0.5, 0.0, 0.5155], ["N", 0.6667, 0.3333, 0.5155], ["N", 0.8333, 0.6667, 0.5155], ["N", 0.8333, 0.1667, 0.5155], ["Ga", 0.0, 0.5, 0.4748], ["Ga", 0.1667, 0.8333, 0.4748], ["Ga", 0.0, 0.0, 0.4748], ["Ga", 0.1667, 0.3333, 0.4748], ["Ga", 0.3333, 0.6667, 0.4748], ["Ga", 0.3333, 0.1667, 0.4748], ["Ga", 0.5, 0.5, 0.4748], ["Ga", 0.6667, 0.8333, 0.4748], ["Ga", 0.5, 0.0, 0.4748], ["Ga", 0.6667, 0.3333, 0.4748], ["Ga", 0.8333, 0.6667, 0.4748], ["Ga", 0.8333, 0.1667, 0.4748], ["N", 0.1667, 0.6667, 0.4615], ["N", 0.3333, 1.0, 0.4615], ["N", 0.1667, 0.1667, 0.4615], ["N", 0.3333, 0.5, 0.4615], ["N", 0.5, 0.8333, 0.4615], ["N", 0.5, 0.3333, 0.4615], ["N", 0.6667, 0.6667, 0.4615], ["N", 0.8333, 1.0, 0.4615], ["N", 0.6667, 0.1667, 0.4615], ["N", 0.8333, 0.5, 0.4615], ["N", 0.0, 0.8333, 0.4615], ["N", 1.0, 0.3333, 0.4615], ["Ga", 0.1667, 0.6667, 0.4209], ["Ga", 0.3333, 1.0, 0.4209], ["Ga", 0.1667, 0.1667, 0.4209], ["Ga", 0.3333, 0.5, 0.4209], ["Ga", 0.5, 0.8333, 0.4209], ["Ga", 0.5, 0.3333, 0.4209], ["Ga", 0.6667, 0.6667, 0.4209], ["Ga", 0.8333, 1.0, 0.4209], ["Ga", 0.6667, 0.1667, 0.4209], ["Ga", 0.8333, 0.5, 0.4209], ["Ga", 0.0, 0.8333, 0.4209], ["Ga", 1.0, 0.3333, 0.4209], ["N", 0.0, 0.5, 0.4076], ["N", 0.1667, 0.8333, 0.4076], ["N", 0.0, 0.0, 0.4076], ["N", 0.1667, 0.3333, 0.4076], ["N", 0.3333, 0.6667, 0.4076], ["N", 0.3333, 0.1667, 0.4076], ["N", 0.5, 0.5, 0.4076], ["N", 0.6667, 0.8333, 0.4076], ["N", 0.5, 0.0, 0.4076], ["N", 0.6667, 0.3333, 0.4076], ["N", 0.8333, 0.6667, 0.4076], ["N", 0.8333, 0.1667, 0.4076], ["Ga", 0.0, 0.5, 0.3669], ["Ga", 0.1667, 0.8333, 0.3669], ["Ga", 0.0, 0.0, 0.3669], ["Ga", 0.1667, 0.3333, 0.3669], ["Ga", 0.3333, 0.6667, 0.3669], ["Ga", 0.3333, 0.1667, 0.3669], ["Ga", 0.5, 0.5, 0.3669], ["Ga", 0.6667, 0.8333, 0.3669], ["Ga", 0.5, 0.0, 0.3669], ["Ga", 0.6667, 0.3333, 0.3669], ["Ga", 0.8333, 0.6667, 0.3669], ["Ga", 0.8333, 0.1667, 0.3669], ["N", 0.1667, 0.6667, 0.3536], ["N", 0.3333, 1.0, 0.3536], ["N", 0.1667, 0.1667, 0.3536], ["N", 0.3333, 0.5, 0.3536], ["N", 0.5, 0.8333, 0.3536], ["N", 0.5, 0.3333, 0.3536], ["N", 0.6667, 0.6667, 0.3536], ["N", 0.8333, 1.0, 0.3536], ["N", 0.6667, 0.1667, 0.3536], ["N", 0.8333, 0.5, 0.3536], ["N", 0.0, 0.8333, 0.3536], ["N", 1.0, 0.3333, 0.3536], ["H", 0.3333, 1.0, 0.3325], ["H", 0.1667, 0.1667, 0.3325], ["H", 0.3333, 0.5, 0.3325], ["H", 0.5, 0.8333, 0.3325], ["H", 0.6667, 0.6667, 0.3325], ["H", 0.6667, 0.1667, 0.3325], ["H", 0.8333, 0.5, 0.3325], ["H", 0.0, 0.8333, 0.3325], ["H", 1.0, 0.3333, 0.3325], ["Ga", 0.0083, 0.5028, 0.9989], ["Ga", 0.171, 0.8312, 0.0009], ["Ga", 0.0016, 0.9977, 0.0017], ["Ga", 0.172, 0.34, 0.9982], ["Ga", 0.3377, 0.6689, 0.9988], ["Ga", 0.3305, 0.1651, 0.001], ["Ga", 0.5024, 0.4956, 0.999], ["Ga", 0.6691, 0.8302, 0.0008], ["Ga", 0.5103, 0.9998, 0.9981], ["Ga", 0.6683, 0.3287, 0.0043], ["Ga", 0.836, 0.6654, 0.0005], ["Ga", 0.8385, 0.1669, 0.0002], ["N", 0.1714, 0.6667, 0.0136], ["N", 0.34, 0.0004, 0.0117], ["N", 0.1661, 0.1695, 0.0129], ["N", 0.3395, 0.5024, 0.0123], ["N", 0.5033, 0.8324, 0.013], ["N", 0.5001, 0.3304, 0.0141], ["N", 0.6674, 0.6626, 0.0129], ["N", 0.8354, 0.9989, 0.0134], ["N", 0.6713, 0.1626, 0.0142], ["N", 0.8377, 0.4988, 0.0128], ["N", 0.0041, 0.832, 0.014], ["N", 0.0037, 0.3339, 0.0127], ["Ga", 0.1674, 0.6663, 0.054], ["Ga", 0.3349, 0.0001, 0.0535], ["Ga", 0.1666, 0.1679, 0.0539], ["Ga", 0.3342, 0.5005, 0.0533], ["Ga", 0.4999, 0.833, 0.0537], ["Ga", 0.4995, 0.3335, 0.0545], ["Ga", 0.6664, 0.6658, 0.0538], ["Ga", 0.8334, 0.0, 0.0542], ["Ga", 0.667, 0.1647, 0.0545], ["Ga", 0.8352, 0.5007, 0.054], ["Ga", 0.0007, 0.8331, 0.0544], ["Ga", 0.0008, 0.3335, 0.0535], ["N", 0.0, 0.5, 0.0672], ["N", 0.1667, 0.8333, 0.0672], ["N", 0.0, 0.0, 0.0672], ["N", 0.1667, 0.3333, 0.0672], ["N", 0.3333, 0.6667, 0.0672], ["N", 0.3333, 0.1667, 0.0672], ["N", 0.5, 0.5, 0.0672], ["N", 0.6667, 0.8333, 0.0672], ["N", 0.5, 0.0, 0.0672], ["N", 0.6667, 0.3333, 0.0672], ["N", 0.8333, 0.6667, 0.0672], ["N", 0.8333, 0.1667, 0.0672], ["Ga", 0.0, 0.5, 0.1079], ["Ga", 0.1667, 0.8333, 0.1079], ["Ga", 0.0, 0.0, 0.1079], ["Ga", 0.1667, 0.3333, 0.1079], ["Ga", 0.3333, 0.6667, 0.1079], ["Ga", 0.3333, 0.1667, 0.1079], ["Ga", 0.5, 0.5, 0.1079], ["Ga", 0.6667, 0.8333, 0.1079], ["Ga", 0.5, 0.0, 0.1079], ["Ga", 0.6667, 0.3333, 0.1079], ["Ga", 0.8333, 0.6667, 0.1079], ["Ga", 0.8333, 0.1667, 0.1079], ["N", 0.1667, 0.6667, 0.1212], ["N", 0.3333, 1.0, 0.1212], ["N", 0.1667, 0.1667, 0.1212], ["N", 0.3333, 0.5, 0.1212], ["N", 0.5, 0.8333, 0.1212], ["N", 0.5, 0.3333, 0.1212], ["N", 0.6667, 0.6667, 0.1212], ["N", 0.8333, 1.0, 0.1212], ["N", 0.6667, 0.1667, 0.1212], ["N", 0.8333, 0.5, 0.1212], ["N", 0.0, 0.8333, 0.1212], ["N", 1.0, 0.3333, 0.1212], ["Ga", 0.1667, 0.6667, 0.1618], ["Ga", 0.3333, 1.0, 0.1618], ["Ga", 0.1667, 0.1667, 0.1618], ["Ga", 0.3333, 0.5, 0.1618], ["Ga", 0.5, 0.8333, 0.1618], ["Ga", 0.5, 0.3333, 0.1618], ["Ga", 0.6667, 0.6667, 0.1618], ["Ga", 0.8333, 1.0, 0.1618], ["Ga", 0.6667, 0.1667, 0.1618], ["Ga", 0.8333, 0.5, 0.1618], ["Ga", 0.0, 0.8333, 0.1618], ["Ga", 1.0, 0.3333, 0.1618], ["N", 0.0, 0.5, 0.1751], ["N", 0.1667, 0.8333, 0.1751], ["N", 0.0, 0.0, 0.1751], ["N", 0.1667, 0.3333, 0.1751], ["N", 0.3333, 0.6667, 0.1751], ["N", 0.3333, 0.1667, 0.1751], ["N", 0.5, 0.5, 0.1751], ["N", 0.6667, 0.8333, 0.1751], ["N", 0.5, 0.0, 0.1751], ["N", 0.6667, 0.3333, 0.1751], ["N", 0.8333, 0.6667, 0.1751], ["N", 0.8333, 0.1667, 0.1751], ["Ga", 0.0, 0.5, 0.2157], ["Ga", 0.1667, 0.8333, 0.2157], ["Ga", 0.0, 0.0, 0.2157], ["Ga", 0.1667, 0.3333, 0.2157], ["Ga", 0.3333, 0.6667, 0.2157], ["Ga", 0.3333, 0.1667, 0.2157], ["Ga", 0.5, 0.5, 0.2157], ["Ga", 0.6667, 0.8333, 0.2157], ["Ga", 0.5, 0.0, 0.2157], ["Ga", 0.6667, 0.3333, 0.2157], ["Ga", 0.8333, 0.6667, 0.2157], ["Ga", 0.8333, 0.1667, 0.2157], ["N", 0.1667, 0.6667, 0.229], ["N", 0.3333, 1.0, 0.229], ["N", 0.1667, 0.1667, 0.229], ["N", 0.3333, 0.5, 0.229], ["N", 0.5, 0.8333, 0.229], ["N", 0.5, 0.3333, 0.229], ["N", 0.6667, 0.6667, 0.229], ["N", 0.8333, 1.0, 0.229], ["N", 0.6667, 0.1667, 0.229], ["N", 0.8333, 0.5, 0.229], ["N", 0.0, 0.8333, 0.229], ["N", 1.0, 0.3333, 0.229], ["H", 0.3333, 1.0, 0.2502], ["H", 0.1667, 0.1667, 0.2502], ["H", 0.3333, 0.5, 0.2502], ["H", 0.5, 0.8333, 0.2502], ["H", 0.6667, 0.6667, 0.2502], ["H", 0.6667, 0.1667, 0.2502], ["H", 0.8333, 0.5, 0.2502], ["H", 0.0, 0.8333, 0.2502], ["H", 1.0, 0.3333, 0.2502], ["O", 0.5213, 0.6197, 0.826], ["Ta", 0.5369, 0.7053, 0.791], ["Ta", 0.4291, 0.2328, 0.814], ["Ta", 0.212, 0.5335, 0.9339], ["La", 0.6549, 0.4131, 0.7616], ["La", 0.2927, 0.8422, 0.8268], ["O", 0.0763, 0.3208, 0.7806], ["La", 0.2941, 0.0534, 0.7435], ["O", 0.0256, 0.5035, 0.9608], ["O", 0.7362, 0.9237, 0.8609], ["O", 0.8273, 0.6732, 0.6228], ["La", 0.4496, 0.0917, 0.6611], ["Ta", 0.5063, 0.2958, 0.9452], ["O", 0.4242, 0.3304, 0.8484], ["O", 0.2515, 0.6413, 0.8482], ["O", 0.9605, 0.4915, 0.6238], ["O", 0.1733, 0.8341, 0.7838], ["O", 0.3852, 0.0813, 0.8366], ["O", 0.5244, 0.3675, 0.6603], ["O", 0.326, 0.1832, 0.9624], ["La", 0.1647, 0.2858, 0.8432], ["O", 0.5189, 0.6613, 0.6981], ["O", 0.2018, 0.6758, 0.9116], ["O", 0.4677, 0.1518, 0.7805], ["O", 0.8491, 0.6808, 0.9624], ["O", 0.2634, 0.6505, 0.6797], ["O", 0.3725, 0.1524, 0.7018], ["O", 0.9036, 0.7407, 0.9116], ["O", 0.8812, 0.5694, 0.7876], ["O", 0.6808, 0.8345, 0.6194], ["La", 0.9624, 0.3318, 0.7326], ["O", 0.4525, 0.9501, 0.6226], ["O", 0.1627, 0.8242, 0.9615], ["La", 0.0383, 0.5605, 0.8703], ["O", 0.6517, 0.636, 0.8774], ["O", 0.8638, 0.1535, 0.6245], ["La", 0.667, 0.6475, 0.9255], ["O", 0.186, 0.372, 0.9599], ["O", 0.0478, 0.3917, 0.9122], ["O", 0.7655, 0.2932, 0.7577], ["O", 0.1186, 0.1651, 0.8829], ["O", 0.8605, 0.9937, 0.9183], ["O", 0.6802, 0.1588, 0.8508], ["La", 0.79, 0.1182, 0.6702], ["O", 0.0237, 0.0521, 0.8299], ["Ta", 0.8379, 0.8406, 0.6352], ["Ta", 0.7119, 0.9872, 0.9386], ["O", 0.6235, 0.3756, 0.8118], ["O", 0.1395, 0.9672, 0.9164], ["Ta", 0.376, 0.3546, 0.6366], ["O", 0.2055, 0.3313, 0.6177], ["O", 0.3492, 0.1805, 0.6209], ["O", 0.0066, 0.3652, 0.842], ["O", 0.006, 0.982, 0.963], ["O", 0.3928, 0.9094, 0.736], ["O", 0.2817, 0.2589, 0.8008], ["La", 0.745, 0.6099, 0.8361], ["O", 0.6438, 0.4209, 0.9177], ["O", 0.4781, 0.832, 0.8001], ["La", 0.1278, 0.459, 0.651], ["O", 0.5592, 0.9681, 0.6767], ["Ta", 0.0162, 0.8376, 0.9431], ["La", 0.7309, 0.7652, 0.7202], ["O", 0.4486, 0.1593, 0.9164], ["La", 0.3397, 0.6841, 0.726], ["La", 0.1072, 0.1784, 0.929], ["Ta", 0.0217, 0.6979, 0.7644], ["La", 0.98, 0.9265, 0.8735], ["La", 0.8307, 0.2941, 0.8131], ["O", 0.682, 0.5337, 0.7195], ["O", 0.2199, 0.4053, 0.7292], ["La", 0.7947, 0.4559, 0.6604], ["O", 0.4595, 0.9044, 0.8691], ["O", 0.5174, 0.469, 0.9604], ["La", 0.4371, 0.4046, 0.7044], ["O", 0.7865, 0.0868, 0.7918], ["O", 0.645, 0.2885, 0.9657], ["O", 0.6836, 0.8364, 0.962], ["O", 0.3896, 0.5436, 0.7732], ["O", 0.2879, 0.3801, 0.6674], ["O", 0.0257, 0.7553, 0.8501], ["O", 0.573, 0.8628, 0.9117], ["La", 0.4581, 0.6706, 0.8699], ["O", 0.7095, 0.1343, 0.9087], ["O", 0.5398, 0.991, 0.9598], ["Ta", 0.6523, 0.016, 0.8751], ["La", 0.8467, 0.3583, 0.9339], ["O", 0.4991, 0.5188, 0.6178], ["La", 0.4668, 0.7603, 0.6539], ["Ta", 0.237, 0.3306, 0.7642], ["O", 0.1291, 0.1353, 0.7545], ["La", 0.5721, 0.2853, 0.8751], ["O", 0.9271, 0.3705, 0.6835], ["O", 0.4091, 0.3231, 0.75], ["O", 0.8255, 0.8644, 0.6725], ["O", 0.3488, 0.5274, 0.9115], ["O", 0.3298, 0.6775, 0.9605], ["O", 0.7327, 0.7531, 0.791], ["La", 0.3586, 0.9027, 0.9272], ["O", 0.5871, 0.7978, 0.7512], ["O", 0.6802, 0.2403, 0.6532], ["O", 0.0784, 0.5989, 0.7414], ["O", 0.8101, 0.0992, 0.7219], ["La", 0.6182, 0.0303, 0.7565], ["O", 0.2951, 0.6291, 0.6204], ["O", 0.7943, 0.4549, 0.86], ["La", 0.9333, 0.0054, 0.788], ["O", 0.0007, 0.9765, 0.6193], ["O", 0.9605, 0.8014, 0.7446], ["O", 0.8361, 0.161, 0.9607]]}, "structure_after_r2scan": {"lattice_angstrom": [[9.567, 5.524, 0.0], [-9.567, 5.524, 0.0], [0.0, 0.0, 48.153]], "sites_fractional": [["Ga", 0.9911, 0.4969, 0.5862], ["Ga", 0.1664, 0.8314, 0.5771], ["Ga", 0.0047, 0.0028, 0.5812], ["Ga", 0.1658, 0.3345, 0.5821], ["Ga", 0.3278, 0.6614, 0.5844], ["Ga", 0.3291, 0.1661, 0.5835], ["Ga", 0.4981, 0.5046, 0.5793], ["Ga", 0.6591, 0.8307, 0.5801], ["Ga", 0.4908, 0.9923, 0.5874], ["Ga", 0.6643, 0.3284, 0.5776], ["Ga", 0.8289, 0.6715, 0.5851], ["Ga", 0.8347, 0.1554, 0.5889], ["N", 0.1591, 0.661, 0.5698], ["N", 0.3315, 0.0018, 0.5697], ["N", 0.1675, 0.168, 0.5684], ["N", 0.3299, 0.5006, 0.5676], ["N", 0.492, 0.8311, 0.5695], ["N", 0.4982, 0.332, 0.5692], ["N", 0.6674, 0.6678, 0.5681], ["N", 0.8329, 0.9965, 0.569], ["N", 0.6658, 0.1598, 0.5726], ["N", 0.8276, 0.5028, 0.5706], ["N", 0.998, 0.83, 0.5693], ["N", 0.9923, 0.3295, 0.5718], ["Ga", 0.1659, 0.6641, 0.5289], ["Ga", 0.335, 0.0018, 0.5288], ["Ga", 0.1671, 0.1675, 0.5285], ["Ga", 0.3321, 0.5004, 0.5282], ["Ga", 0.4979, 0.8327, 0.5293], ["Ga", 0.4988, 0.333, 0.5282], ["Ga", 0.6678, 0.6674, 0.5282], ["Ga", 0.8334, 0.0007, 0.529], ["Ga", 0.6671, 0.1629, 0.5301], ["Ga", 0.8344, 0.5023, 0.5292], ["Ga", 0.9984, 0.8327, 0.5284], ["Ga", 0.998, 0.3321, 0.5306], ["N", 0.0, 0.5, 0.5155], ["N", 0.1667, 0.8333, 0.5155], ["N", 0.0, 0.0, 0.5155], ["N", 0.1667, 0.3333, 0.5155], ["N", 0.3333, 0.6667, 0.5155], ["N", 0.3333, 0.1667, 0.5155], ["N", 0.5, 0.5, 0.5155], ["N", 0.6667, 0.8333, 0.5155], ["N", 0.5, 0.0, 0.5155], ["N", 0.6667, 0.3333, 0.5155], ["N", 0.8333, 0.6667, 0.5155], ["N", 0.8333, 0.1667, 0.5155], ["Ga", 0.0, 0.5, 0.4748], ["Ga", 0.1667, 0.8333, 0.4748], ["Ga", 0.0, 0.0, 0.4748], ["Ga", 0.1667, 0.3333, 0.4748], ["Ga", 0.3333, 0.6667, 0.4748], ["Ga", 0.3333, 0.1667, 0.4748], ["Ga", 0.5, 0.5, 0.4748], ["Ga", 0.6667, 0.8333, 0.4748], ["Ga", 0.5, 0.0, 0.4748], ["Ga", 0.6667, 0.3333, 0.4748], ["Ga", 0.8333, 0.6667, 0.4748], ["Ga", 0.8333, 0.1667, 0.4748], ["N", 0.1667, 0.6667, 0.4615], ["N", 0.3333, 1.0, 0.4615], ["N", 0.1667, 0.1667, 0.4615], ["N", 0.3333, 0.5, 0.4615], ["N", 0.5, 0.8333, 0.4615], ["N", 0.5, 0.3333, 0.4615], ["N", 0.6667, 0.6667, 0.4615], ["N", 0.8333, 1.0, 0.4615], ["N", 0.6667, 0.1667, 0.4615], ["N", 0.8333, 0.5, 0.4615], ["N", 0.0, 0.8333, 0.4615], ["N", 1.0, 0.3333, 0.4615], ["Ga", 0.1667, 0.6667, 0.4209], ["Ga", 0.3333, 1.0, 0.4209], ["Ga", 0.1667, 0.1667, 0.4209], ["Ga", 0.3333, 0.5, 0.4209], ["Ga", 0.5, 0.8333, 0.4209], ["Ga", 0.5, 0.3333, 0.4209], ["Ga", 0.6667, 0.6667, 0.4209], ["Ga", 0.8333, 1.0, 0.4209], ["Ga", 0.6667, 0.1667, 0.4209], ["Ga", 0.8333, 0.5, 0.4209], ["Ga", 0.0, 0.8333, 0.4209], ["Ga", 1.0, 0.3333, 0.4209], ["N", 0.0, 0.5, 0.4076], ["N", 0.1667, 0.8333, 0.4076], ["N", 0.0, 0.0, 0.4076], ["N", 0.1667, 0.3333, 0.4076], ["N", 0.3333, 0.6667, 0.4076], ["N", 0.3333, 0.1667, 0.4076], ["N", 0.5, 0.5, 0.4076], ["N", 0.6667, 0.8333, 0.4076], ["N", 0.5, 0.0, 0.4076], ["N", 0.6667, 0.3333, 0.4076], ["N", 0.8333, 0.6667, 0.4076], ["N", 0.8333, 0.1667, 0.4076], ["Ga", 0.0, 0.5, 0.3669], ["Ga", 0.1667, 0.8333, 0.3669], ["Ga", 0.0, 0.0, 0.3669], ["Ga", 0.1667, 0.3333, 0.3669], ["Ga", 0.3333, 0.6667, 0.3669], ["Ga", 0.3333, 0.1667, 0.3669], ["Ga", 0.5, 0.5, 0.3669], ["Ga", 0.6667, 0.8333, 0.3669], ["Ga", 0.5, 0.0, 0.3669], ["Ga", 0.6667, 0.3333, 0.3669], ["Ga", 0.8333, 0.6667, 0.3669], ["Ga", 0.8333, 0.1667, 0.3669], ["N", 0.1667, 0.6667, 0.3536], ["N", 0.3333, 1.0, 0.3536], ["N", 0.1667, 0.1667, 0.3536], ["N", 0.3333, 0.5, 0.3536], ["N", 0.5, 0.8333, 0.3536], ["N", 0.5, 0.3333, 0.3536], ["N", 0.6667, 0.6667, 0.3536], ["N", 0.8333, 1.0, 0.3536], ["N", 0.6667, 0.1667, 0.3536], ["N", 0.8333, 0.5, 0.3536], ["N", 0.0, 0.8333, 0.3536], ["N", 1.0, 0.3333, 0.3536], ["H", 0.3333, 1.0, 0.3325], ["H", 0.1667, 0.1667, 0.3325], ["H", 0.3333, 0.5, 0.3325], ["H", 0.5, 0.8333, 0.3325], ["H", 0.6667, 0.6667, 0.3325], ["H", 0.6667, 0.1667, 0.3325], ["H", 0.8333, 0.5, 0.3325], ["H", 0.0, 0.8333, 0.3325], ["H", 1.0, 0.3333, 0.3325], ["Ga", 0.0074, 0.5038, 0.9989], ["Ga", 0.1701, 0.8319, 0.0009], ["Ga", 0.0023, 0.9996, 0.0016], ["Ga", 0.1731, 0.3429, 0.998], ["Ga", 0.3376, 0.6701, 0.9996], ["Ga", 0.3336, 0.1659, 0.0008], ["Ga", 0.5024, 0.4981, 0.9987], ["Ga", 0.6679, 0.8321, 0.0003], ["Ga", 0.5084, 0.0011, 0.9978], ["Ga", 0.6692, 0.3307, 0.0036], ["Ga", 0.8362, 0.6684, 0.0], ["Ga", 0.8386, 0.1679, 0.9991], ["N", 0.1704, 0.6676, 0.0139], ["N", 0.3393, 0.0001, 0.0123], ["N", 0.1686, 0.1717, 0.0125], ["N", 0.34, 0.5035, 0.0127], ["N", 0.5034, 0.8351, 0.0133], ["N", 0.5018, 0.3333, 0.0141], ["N", 0.6675, 0.665, 0.0128], ["N", 0.8355, 0.0002, 0.0132], ["N", 0.6718, 0.1645, 0.0137], ["N", 0.8375, 0.5014, 0.0128], ["N", 0.0042, 0.8339, 0.0142], ["N", 0.0035, 0.3346, 0.0127], ["Ga", 0.1671, 0.6665, 0.0539], ["Ga", 0.3348, 0.9999, 0.0533], ["Ga", 0.167, 0.1683, 0.0534], ["Ga", 0.3343, 0.5005, 0.0533], ["Ga", 0.5, 0.8337, 0.0535], ["Ga", 0.4998, 0.334, 0.0542], ["Ga", 0.6663, 0.6661, 0.0535], ["Ga", 0.8332, 0.0003, 0.0537], ["Ga", 0.6671, 0.165, 0.054], ["Ga", 0.835, 0.501, 0.0537], ["Ga", 0.0006, 0.8332, 0.0542], ["Ga", 0.0005, 0.3334, 0.0532], ["N", 0.0, 0.5, 0.0672], ["N", 0.1667, 0.8333, 0.0672], ["N", 0.0, 0.0, 0.0672], ["N", 0.1667, 0.3333, 0.0672], ["N", 0.3333, 0.6667, 0.0672], ["N", 0.3333, 0.1667, 0.0672], ["N", 0.5, 0.5, 0.0672], ["N", 0.6667, 0.8333, 0.0672], ["N", 0.5, 0.0, 0.0672], ["N", 0.6667, 0.3333, 0.0672], ["N", 0.8333, 0.6667, 0.0672], ["N", 0.8333, 0.1667, 0.0672], ["Ga", 0.0, 0.5, 0.1079], ["Ga", 0.1667, 0.8333, 0.1079], ["Ga", 0.0, 0.0, 0.1079], ["Ga", 0.1667, 0.3333, 0.1079], ["Ga", 0.3333, 0.6667, 0.1079], ["Ga", 0.3333, 0.1667, 0.1079], ["Ga", 0.5, 0.5, 0.1079], ["Ga", 0.6667, 0.8333, 0.1079], ["Ga", 0.5, 0.0, 0.1079], ["Ga", 0.6667, 0.3333, 0.1079], ["Ga", 0.8333, 0.6667, 0.1079], ["Ga", 0.8333, 0.1667, 0.1079], ["N", 0.1667, 0.6667, 0.1212], ["N", 0.3333, 1.0, 0.1212], ["N", 0.1667, 0.1667, 0.1212], ["N", 0.3333, 0.5, 0.1212], ["N", 0.5, 0.8333, 0.1212], ["N", 0.5, 0.3333, 0.1212], ["N", 0.6667, 0.6667, 0.1212], ["N", 0.8333, 1.0, 0.1212], ["N", 0.6667, 0.1667, 0.1212], ["N", 0.8333, 0.5, 0.1212], ["N", 0.0, 0.8333, 0.1212], ["N", 1.0, 0.3333, 0.1212], ["Ga", 0.1667, 0.6667, 0.1618], ["Ga", 0.3333, 1.0, 0.1618], ["Ga", 0.1667, 0.1667, 0.1618], ["Ga", 0.3333, 0.5, 0.1618], ["Ga", 0.5, 0.8333, 0.1618], ["Ga", 0.5, 0.3333, 0.1618], ["Ga", 0.6667, 0.6667, 0.1618], ["Ga", 0.8333, 1.0, 0.1618], ["Ga", 0.6667, 0.1667, 0.1618], ["Ga", 0.8333, 0.5, 0.1618], ["Ga", 0.0, 0.8333, 0.1618], ["Ga", 1.0, 0.3333, 0.1618], ["N", 0.0, 0.5, 0.1751], ["N", 0.1667, 0.8333, 0.1751], ["N", 0.0, 0.0, 0.1751], ["N", 0.1667, 0.3333, 0.1751], ["N", 0.3333, 0.6667, 0.1751], ["N", 0.3333, 0.1667, 0.1751], ["N", 0.5, 0.5, 0.1751], ["N", 0.6667, 0.8333, 0.1751], ["N", 0.5, 0.0, 0.1751], ["N", 0.6667, 0.3333, 0.1751], ["N", 0.8333, 0.6667, 0.1751], ["N", 0.8333, 0.1667, 0.1751], ["Ga", 0.0, 0.5, 0.2157], ["Ga", 0.1667, 0.8333, 0.2157], ["Ga", 0.0, 0.0, 0.2157], ["Ga", 0.1667, 0.3333, 0.2157], ["Ga", 0.3333, 0.6667, 0.2157], ["Ga", 0.3333, 0.1667, 0.2157], ["Ga", 0.5, 0.5, 0.2157], ["Ga", 0.6667, 0.8333, 0.2157], ["Ga", 0.5, 0.0, 0.2157], ["Ga", 0.6667, 0.3333, 0.2157], ["Ga", 0.8333, 0.6667, 0.2157], ["Ga", 0.8333, 0.1667, 0.2157], ["N", 0.1667, 0.6667, 0.229], ["N", 0.3333, 1.0, 0.229], ["N", 0.1667, 0.1667, 0.229], ["N", 0.3333, 0.5, 0.229], ["N", 0.5, 0.8333, 0.229], ["N", 0.5, 0.3333, 0.229], ["N", 0.6667, 0.6667, 0.229], ["N", 0.8333, 1.0, 0.229], ["N", 0.6667, 0.1667, 0.229], ["N", 0.8333, 0.5, 0.229], ["N", 0.0, 0.8333, 0.229], ["N", 1.0, 0.3333, 0.229], ["H", 0.3333, 1.0, 0.2502], ["H", 0.1667, 0.1667, 0.2502], ["H", 0.3333, 0.5, 0.2502], ["H", 0.5, 0.8333, 0.2502], ["H", 0.6667, 0.6667, 0.2502], ["H", 0.6667, 0.1667, 0.2502], ["H", 0.8333, 0.5, 0.2502], ["H", 0.0, 0.8333, 0.2502], ["H", 1.0, 0.3333, 0.2502], ["O", 0.5294, 0.6598, 0.8241], ["Ta", 0.5284, 0.7412, 0.7892], ["Ta", 0.3993, 0.2599, 0.8147], ["Ta", 0.218, 0.5466, 0.9337], ["La", 0.6318, 0.4399, 0.7635], ["La", 0.2885, 0.8763, 0.8268], ["O", 0.0604, 0.3603, 0.7798], ["La", 0.2703, 0.0823, 0.7435], ["O", 0.021, 0.5068, 0.9612], ["O", 0.6718, 0.9292, 0.8584], ["O", 0.8259, 0.7126, 0.6233], ["La", 0.4401, 0.1124, 0.6625], ["Ta", 0.514, 0.3099, 0.9443], ["O", 0.3905, 0.3607, 0.8488], ["O", 0.2527, 0.6673, 0.8484], ["O", 0.9562, 0.4989, 0.623], ["O", 0.1535, 0.8637, 0.7851], ["O", 0.3453, 0.1064, 0.8371], ["O", 0.5159, 0.3827, 0.6614], ["O", 0.3465, 0.1759, 0.9628], ["La", 0.1452, 0.3054, 0.8459], ["O", 0.512, 0.6906, 0.6977], ["O", 0.1966, 0.685, 0.9133], ["O", 0.4461, 0.1842, 0.7817], ["O", 0.85, 0.6917, 0.9622], ["O", 0.2573, 0.6861, 0.679], ["O", 0.3604, 0.1773, 0.7017], ["O", 0.9127, 0.7501, 0.9102], ["O", 0.8609, 0.6076, 0.7877], ["O", 0.6545, 0.8243, 0.6184], ["La", 0.9471, 0.3669, 0.7347], ["O", 0.4452, 0.9635, 0.6232], ["O", 0.1597, 0.828, 0.9619], ["La", 0.0415, 0.5924, 0.8703], ["O", 0.6355, 0.6248, 0.8762], ["O", 0.8411, 0.0994, 0.625], ["La", 0.6727, 0.6649, 0.9244], ["O", 0.1875, 0.3754, 0.9601], ["O", 0.0525, 0.3937, 0.9134], ["O", 0.746, 0.3248, 0.7585], ["O", 0.1178, 0.1801, 0.8851], ["O", 0.8411, 0.9749, 0.9185], ["O", 0.6557, 0.1954, 0.8528], ["La", 0.7805, 0.142, 0.6737], ["O", 0.0016, 0.0657, 0.832], ["Ta", 0.8362, 0.8936, 0.6338], ["Ta", 0.6968, 0.987, 0.9376], ["O", 0.5966, 0.4072, 0.8144], ["O", 0.1516, 0.9756, 0.917], ["Ta", 0.3671, 0.3671, 0.6373], ["O", 0.1924, 0.3384, 0.619], ["O", 0.343, 0.1929, 0.6215], ["O", 0.9915, 0.3888, 0.8443], ["O", 0.0085, 0.9886, 0.9632], ["O", 0.3729, 0.9407, 0.7376], ["O", 0.253, 0.2857, 0.8009], ["La", 0.7441, 0.6537, 0.8311], ["O", 0.6653, 0.4461, 0.9188], ["O", 0.4726, 0.8684, 0.7992], ["La", 0.1284, 0.4898, 0.6539], ["O", 0.5502, 0.9947, 0.6794], ["Ta", 0.0179, 0.8446, 0.9427], ["La", 0.7233, 0.8004, 0.7211], ["O", 0.4614, 0.1924, 0.9127], ["La", 0.3302, 0.7207, 0.726], ["La", 0.0727, 0.1843, 0.9301], ["Ta", 0.0073, 0.7324, 0.7642], ["La", 0.0171, 0.9507, 0.8731], ["La", 0.8168, 0.3336, 0.8152], ["O", 0.669, 0.5697, 0.7227], ["O", 0.2063, 0.4429, 0.7287], ["La", 0.7828, 0.4747, 0.6576], ["O", 0.426, 0.941, 0.8741], ["O", 0.5152, 0.4751, 0.96], ["La", 0.432, 0.4377, 0.705], ["O", 0.7722, 0.1242, 0.7931], ["O", 0.6527, 0.301, 0.965], ["O", 0.6699, 0.8375, 0.962], ["O", 0.3762, 0.5762, 0.7736], ["O", 0.2874, 0.4109, 0.6673], ["O", 0.0671, 0.7964, 0.85], ["O", 0.5549, 0.8752, 0.9112], ["La", 0.4565, 0.6951, 0.8687], ["O", 0.7171, 0.1435, 0.9095], ["O", 0.5355, 0.0, 0.9597], ["Ta", 0.6211, 0.0436, 0.8753], ["La", 0.8484, 0.3697, 0.9325], ["O", 0.495, 0.5196, 0.6169], ["La", 0.4678, 0.7873, 0.6547], ["Ta", 0.2214, 0.3672, 0.7637], ["O", 0.1096, 0.1722, 0.7536], ["La", 0.5749, 0.3598, 0.8726], ["O", 0.9148, 0.3978, 0.6833], ["O", 0.3888, 0.3525, 0.7501], ["O", 0.8162, 0.9057, 0.6712], ["O", 0.3578, 0.549, 0.9116], ["O", 0.3289, 0.6752, 0.9621], ["O", 0.7259, 0.7923, 0.7865], ["La", 0.3521, 0.9292, 0.925], ["O", 0.5683, 0.8309, 0.7498], ["O", 0.674, 0.2562, 0.6496], ["O", 0.0679, 0.6322, 0.7427], ["O", 0.7969, 0.1325, 0.7228], ["La", 0.6006, 0.064, 0.7575], ["O", 0.2971, 0.6421, 0.6211], ["O", 0.8042, 0.5016, 0.8534], ["La", 0.9234, 0.0494, 0.7883], ["O", 0.0174, 0.9921, 0.6189], ["O", 0.9623, 0.8433, 0.7426], ["O", 0.8387, 0.1612, 0.9598]]}, "definitions": "The barrier for holes is the channel's valence edge less the insulator's, and that for electrons is the insulator's conduction edge less the channel's. By our own rule, the glass's valence edge passes over one filled level for every 20 anions, which in oxides usually puts it 0.2 to 0.7 eV under the highest, and with nitrogen can put it further. Its conduction edge passes over up to as many empty levels that are spread over fewer than ten atoms.", "run_times": ["r²SCAN and HSE06 on the channel's crystal (4 atoms): 11 s on 16 vCPUs (Intel Xeon).", "melt, quench and vibrations of the glass with PET-MAD, 6 runs (95 atoms): 2,157 to 3,503 s each on 4 vCPUs (AMD EPYC).", "r²SCAN relaxation of the glass in the DFT code, 6 runs (95 atoms): 153 to 1,189 s each on 16 vCPUs (AMD EPYC, Intel Xeon).", "levels of the glass in the DFT code, once with HSE06 and twice with dielectric-dependent PBE0, 6 runs (95 atoms): 379 to 467 s each on 16 vCPUs (AMD EPYC, Intel Xeon).", "melt and quench of the insulator on the channel with PET-MAD, 10 runs (278 atoms): 1,157 to 1,548 s each on 16 vCPUs (AMD EPYC).", "r²SCAN relaxation of the stack in the DFT code, 10 runs (368 atoms): 582 to 1,525 s each on 16 vCPUs (Intel Xeon)."]}